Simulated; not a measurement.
{"formula": "C18H6Ca3O12", "space_group": "R-3", "property": "relaxed structure and formation energy", "method": {"name": "r²SCAN+rVV10", "program": "dft", "known_error": "On molecular and organic crystals with hydrogen in our tests, none with a Hubbard U, it put 14 formation energies 0.1 eV per atom below their measured enthalpies, and made volumes 5% too small, on average. Its competing phases and elements may have used any of our builds. Put on one zero, their energies agreed within 0.13 meV per atom in nine of ten, but about one magnetic run in fifty ended in another state."}, "notes": ["The hull is built from a list of measured and predicted phases of these elements, in the same method. Most of those were relaxed by a learned potential and then loosely by DFT, which in a few left the potential's cell as it was.", "An organic compound can lie far above the hull and still keep, since its bonds change only over high barriers.", "The groups are judged by their atoms' distances, and leave out bonds to metals.", "A label such as Ca1 counts that element's sites, in the structure's order.", "The formation energy is relative to fcc Ca, H₂ molecules, graphite and O₂ molecules.", "Our list of phases has no other structure of this formula, so none was compared.", "The gap in r²SCAN+rVV10 is typically 20 to 30% too narrow, by our tests."], "values": {"formation_energy_eV_per_atom": -1.032, "energy_above_hull_meV_per_atom": 171, "cohesive_energy_eV_per_atom": 6.0, "band_gap_eV": 3.71, "gap_is_direct": true, "least_direct_gap_eV": 3.71, "density_g_per_cm3": 2.02, "volume_Å3_per_atom": 11.25, "magnetic_order": "none", "covalent_groups_of_non_metals_per_formula_unit": {"C9H3O6": 2}, "dimensions_of_bonding": 3, "is_polar": false, "nearest_neighbours_Å": {"H–C": 1.08, "C–O": 1.25, "C–C": 1.39, "Ca–O": 2.24}, "neighbours": {"Ca1": "6 O at 2.30 Å [CaO₆ octahedron, angles 79 to 101°]", "Ca2": "6 O (3 at 2.24 and 3 at 2.42 Å) [CaO₆ octahedron, angles 74 to 98°]", "H": "1 C at 1.08 Å", "C1": "2 O at 1.25 and 1.27 Å (124° apart) and 1 C at 1.50 Å", "C2": "1 H at 1.08 Å and 2 C at 1.39 Å (C–C–C 120°)", "C3": "3 C (2 at 1.39 and 1 at 1.50 Å)", "O1": "1 C at 1.25 Å and 1 Ca at 2.24 Å", "O2": "1 C at 1.27 Å and 2 Ca at 2.30 and 2.42 Å"}, "shortest_distances_of_other_pairs_Å": {"Ca–Ca": 3.31}, "lowest_mixture_of_other_formulas": [{"formula": "C", "share_of_atoms": 0.385}, {"formula": "CaCO3", "space_group": "Pnma", "share_of_atoms": 0.321, "formation_energy_eV_per_atom": -2.484, "structure_is_from": "the Materials Project"}, {"formula": "CaCO3·6H2O", "space_group": "C2/c", "share_of_atoms": 0.295, "formation_energy_eV_per_atom": -1.38, "structure_is_from": "the Materials Project"}], "energy_above_that_mixture_meV_per_atom": 171}, "measured": ["Measured at 190 K: a = 8.964 Å and c = 19.283 Å (Chem.Commun., 2012; COD 7108222). The relaxed volume is 1.9% smaller. In the measured cell, the relaxed fractional coordinates put every atom but H within 0.05 Å of its measured place, and every H within 0.16 Å. A measured place of H is often rough, above all where it was found with X-rays, which hardly see H and put it too near the atom that it is bonded to.", "Measured: volume 11.47 Å³/atom (190 K, diffraction)."], "structure": {"cell": {"a": 8.981, "c": 18.837}, "sites": [["Ca", "3a", 0, 0, 0], ["Ca", "6c", 0, 0, 0.1757], ["H", "18f", 0.0162, 0.2832, 0.4117], ["C", "18f", 0.0037, 0.3559, 0.2471], ["C", "18f", 0.009, 0.1591, 0.409], ["C", "18f", 0.0091, 0.1597, 0.5906], ["O", "18f", 0.0005, 0.2182, 0.234], ["O", "18f", 0.0367, 0.8338, 0.0832]], "relaxed_in": "r²SCAN+rVV10", "before_relaxation": {"source": "a measured one from the Crystallography Open Database", "space_group": "R-3", "cell": {"a": 8.964, "c": 19.283}, "sites": [["Ca", "3a", 0, 0, 0], ["Ca", "6c", 0, 0, 0.1731], ["H", "18f", 0.0132, 0.2651, 0.4102], ["C", "18f", 0.0033, 0.3528, 0.2463], ["C", "18f", 0.0079, 0.1588, 0.4106], ["C", "18f", 0.0079, 0.1596, 0.5891], ["O", "18f", 0.0019, 0.2176, 0.2318], ["O", "18f", 0.0317, 0.8303, 0.082]]}}, "notes_on_the_results": {"notes": ["DFT reaches this structure both by itself and after a learned potential has taken the relaxation's first steps. No distortion of lower symmetry was looked for, except any that an order of spins or orbitals brings, so the crystal may be unstable against one.", "Through its 6 O, Ca1 shares faces with 2 Ca. Through its 6 O, Ca2 shares a face with 1 Ca. That count leaves out C.", "No moments survive from a start with parallel spins.", "The band gap is direct, at the zone-boundary point k = (0.5, 0, 0.5). The conduction bands are as low at a point near k = (0.16, 0.3, 0.57), to within 0.01 eV. Here k is in the reciprocal axes of the conventional cell."]}, "run_times": {"relaxation_and_ground_state": ["The learned potential PET-MAD, first guess at the structure, which DFT may not use (39 atoms): 14 s on 4 vCPUs (Intel Xeon).", "r²SCAN+rVV10 single point, 3 runs (39 atoms): from 8 s (3×3×3 k-mesh, spin-polarised) to 9 s (98 k-points) on 16 vCPUs (AMD EPYC), summing to 26 s.", "r²SCAN+rVV10 relaxation, 2 runs (39 atoms): 11 s (3×3×3 k-mesh, 8 steps) and 11 s (16 k-points, 10 steps) on 16 vCPUs (AMD EPYC).", "r²SCAN+rVV10 single point with band energies, 3 runs (39 atoms, 3×3×3 k-mesh): from 7 s (bands at 15 k-points) to 16 s (bands at 61 k-points) on 16 vCPUs (AMD EPYC), summing to 33 s.", "Together these used 23 vCPU-minutes."]}}